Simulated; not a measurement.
{"formula": "Ba2Pd2Al", "space_group": "R-3m", "property": "orbital make-up of the electronic states", "method": {"name": "r²SCAN+rVV10, with Löwdin's projections of the states", "program": "our DFT code", "known_error": "In our tests on 61 crystals, our DFT code and VASP agreed within 0.05 eV on a centre and 1 point on a share nine times in ten, but another choice of orbitals often changes a share by 10 to 60% of itself, and typically moves a centre by 0.1 eV, or by 0.3 for an early metal's d and 0.7 for a metal's p."}, "notes": ["Our DFT code projects the states on free atoms' orbitals, made orthogonal by Löwdin's method, and our own script averages over energy, so counts and shares are approximate.", "A shell's centre is the mean energy of the middle 80% of its filled states, over all its element's atoms, and its marks are the means around their 10% and 90% points. Its count includes its share of the bonds, so a formally empty shell has one too.", "Energies are from the Fermi level, and states are counted down to −12 eV, or −17 for Ba 5p and Al 3p. A shell may have gaps between its marks, so its centre is a mean and needn't be a level. Weight in a distant band can pull a mark far out, and the centre too.", "Densities of states are of both spins, and are converged to about 5%, except beside narrow peaks and in dips. Those at the Fermi level are averaged over about 0.1 eV, so beside a steep edge they take in its tail.", "The rest of the states lies in shells that aren't named, such as most elements' outer s, or in no orbital, as between the atoms. Most metals' empty p shells aren't projected on, so their neighbours' counts and shares take in part of that weight.", "The empty d shell of Ba is projected on for the shares, and not for the counts.", "The d shell of Ba is wide enough to take in part of the neighbours' states, so its weight at the Fermi level can be too high.", "These states are calculated without spin–orbit coupling, which would split Ba 5p."], "caution": "The crystal's structure or ground state is in some doubt; see the notes after the results.", "values": {"filled_shells": {"Ba 5p": {"electrons_per_atom": 6.0, "centre_eV": -14.29, "lower_mark_eV": -14.5, "upper_mark_eV": -14.1}, "Pd 4d": {"electrons_per_atom": 9.5, "centre_eV": -3.31, "lower_mark_eV": -4.7, "upper_mark_eV": -2.2}, "Al 3p": {"electrons_per_atom": 2.3, "centre_eV": -2.82, "lower_mark_eV": -5.6, "upper_mark_eV": -0.4}}, "states_at_the_fermi_level_per_eV_per_atom": 0.53, "mean_states_per_eV_per_atom_in_ranges_from_the_fermi_level": {"−1.5 to 0 eV": 0.47, "−0.3 to 0 eV": 0.51, "0 to 0.3 eV": 0.59, "0 to 1.5 eV": 0.84}, "shares_at_the_fermi_level_percent": {"Ba 5d": 46, "Al 3p": 21, "Pd 4d": 10, "the rest": 23}, "states_at_the_fermi_level_per_eV_per_atom_of_its_element": {"Ba 5d": 0.6, "Pd 4d": 0.13, "Al 3p": 0.56}}, "structure": {"cell": {"a": 4.378, "c": 28.792}, "sites": [["Ba", "6c", 0, 0, 0.4268], ["Pd", "6c", 0, 0, 0.3124], ["Al", "3a", 0, 0, 0]], "relaxed_in": "r²SCAN+rVV10", "starting_structure": "a calculated one from the Alexandria database"}, "ground_state": {"method": "r²SCAN+rVV10", "program": "our DFT code", "energy_above_hull_meV_per_atom": 11, "magnetic_order": "ferromagnetic", "kind_of_order_is_decided_in_this_method": false}, "notes_on_the_results": {"notes": ["Within 1.5 eV of the Fermi level the density of states, per eV and atom and averaged over about 0.1 eV, is highest (1.21) at +0.95 eV. It stays above half of that from +0.18 to +1.33 eV. Within 1.5 eV of the Fermi level it is lowest (0.29) at −1.05 eV.", "The remaining notes are on the crystal's structure and ground state.", "The crystal's strongest bonds, judged by their lengths, formed layers before its relaxation, and now form a three-dimensional network.", "The magnetic order is undecided, since no order with opposed spins was tried. DFT often gives a metal weak moments that the real one lacks, so this one's may not be real."]}, "run_times": {"this_property": ["Our DFT code, r²SCAN+rVV10 single point with density of states, 2 runs (5 atoms, 10×10×10 k-mesh, 18×18×18 k-mesh for the density of states, spin-polarised): 61 to 72 s each on 16 vCPUs (AMD EPYC).", "Of these, the runs added for the analysis of the shells (methods run: r²SCAN+rVV10) used 19 vCPU-minutes.", "Of these, the runs added for the analysis of the Fermi level (methods run: r²SCAN+rVV10) used 16 vCPU-minutes.", "A calculation may also rest on runs that weren't added for it."]}}